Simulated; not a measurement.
{"material": "amorphous Si₆₉H₂₃N₈ at 2.060 g/cm³", "family": "covalent amorphous films", "design": {"base": "Si", "second": "H", "second_percent": 23, "third": "N", "third_percent": 8, "fourth": null, "fourth_percent": 0, "packing": 90}, "nominal_atomic_percent": {"H": 23.0, "N": 8.0, "Si": 69.0}, "method": "One cell of this glass, which learned potentials quenched from the melt and DFT then relaxed. One cell's values scatter about the glass's. Springs hindered gas molecules from forming while it was hot, and where there is Si they also hinder any O from bonding to C or H. The density is an input. So fast a quench leaves far more dangling bonds than a real film has, and the composition may really crystallise or unmix. VASP then calculated the cells in r²SCAN+rVV10 at one k-point, without spin. A cell counts as relaxed if no force is over 0.15 eV/Å. A learned potential proposes how the ions follow a strain or a field, and directions in which it slides are pinned. That can leave one cell's modulus a fifth too high. The moduli are Voigt's averages, an upper bound. Neighbours are counted within 0.4 Å of the sum of their covalent radii but not across four-membered rings, and their means are over the atoms other than hydrogen. The mean bond length averages each kind of bond's median, and leaves out bonds to hydrogen. The formation energy is from the elements' crystals and molecules, whose runs had their own cutoff and k-meshes, with no correction. The electrons' responses are plain r²SCAN's. The spectrum is of independent electrons on a finer mesh, with the empty bands raised by HSE06's shift. The index is at 633 nm, from ε∞ in a finite field, with that spectrum's dispersion. A defect's absorption can pull a cell's index below √ε∞.", "check_against_measurements": {"summary": "Against measurements on deposited films, at their measured densities, this method's mean error, and its root-mean-square error in a change, were: Young's modulus 15% high and 31% (9 cases, and 4 with no value); index 31% high and 76% (10 cases, and 7 with no value); dielectric constant κ 4% low and 23% (13 cases, and 1 with no value). Over amorphous materials of all sorts, they were 1% high and 2% for 50 bond lengths, and 1% high and 13% for 53 coordination numbers. The index did no better than predicting no change. No formation energy or thermal conductivity was compared.", "properties": {"Young's modulus": {"bar": "missed, with an error in a change of 31%, against a bar of 22% and 143% for predicting no change", "least_change_taken_as_resolved": "37%"}, "dielectric constant κ": {"bar": "missed, with an error in a change of 23%, against a bar of 15% and 40% for predicting no change", "least_change_taken_as_resolved": "27%"}, "mean bond length": {"bar": "missed, with an error in a change of 2.7% among films, against a bar of 2% and 22% for predicting no change", "least_change_taken_as_resolved": "4%"}, "mean coordination number": {"bar": "missed, with an error in a change of 13% (15% among films), against a bar of 10% and 69% for predicting no change", "least_change_taken_as_resolved": "17%"}}, "failed": {"refractive index": "an error in a change of 76%, against a bar of 3.5% and 18% for predicting no change"}}, "atoms_in_the_cell": {"H": 28, "N": 10, "Si": 84}, "density_g_per_cm3": 2.06, "youngs_modulus_gpa": 85.653, "mean_coordination": 3.872, "mean_bond_length_angstrom": 2.268, "formation_energy_ev_per_atom": 0.1, "pressure_gpa": -1.004, "static_dielectric_constant": 12.141, "refractive_index": 3.653, "bulk_modulus_gpa": 51.823, "shear_modulus_gpa": 34.974, "electronic_dielectric_constant": 10.206, "hse06_gap_between_levels_at_gamma_ev": 0.902, "failures": [], "structure_from_the_learned_potential": {"cubic_cell_side_angstrom": 12.677, "positions_angstrom": {"H": [[9.056, 5.473, 9.995], [2.582, 8.483, 0.197], [1.75, 2.589, 6.142], [8.888, 10.041, 1.641], [1.153, 9.111, 9.376], [10.262, 5.651, 0.864], [8.337, 2.217, 11.611], [0.079, 3.578, 8.527], [0.6, 4.741, 0.739], [6.96, 3.853, 0.787], [11.974, 5.222, 7.001], [6.467, 8.002, 8.148], [8.947, 6.683, 12.1], [12.282, 12.442, 10.524], [11.64, 5.236, 9.489], [9.752, 5.934, 5.497], [12.026, 2.143, 6.734], [0.012, 8.062, 12.546], [0.625, 7.186, 2.922], [7.104, 0.923, 1.016], [0.011, 4.081, 2.704], [6.843, 5.235, 11.82], [8.684, 11.203, 12.339], [6.785, 10.998, 1.939], [5.625, 3.734, 7.341], [2.255, 1.851, 0.026], [9.063, 12.527, 1.471], [1.594, 1.305, 4.175]], "N": [[6.522, 5.756, 9.382], [8.727, 6.744, 7.695], [0.8, 1.106, 8.685], [8.489, 11.604, 3.849], [11.03, 6.024, 3.337], [6.346, 11.109, 1.031], [10.975, 8.832, 2.624], [0.689, 5.419, 4.784], [7.615, 4.607, 6.032], [2.042, 12.594, 6.348]], "Si": [[6.188, 11.214, 8.807], [2.229, 3.313, 11.138], [12.5, 11.39, 0.623], [5.481, 3.784, 0.981], [8.336, 3.039, 5.701], [4.304, 3.983, 4.587], [4.633, 3.03, 11.58], [9.718, 5.488, 2.243], [2.134, 11.532, 0.124], [4.305, 8.225, 10.277], [1.06, 12.296, 7.772], [4.505, 5.918, 0.982], [8.28, 8.705, 10.173], [5.865, 4.639, 6.174], [7.792, 9.409, 6.095], [5.924, 0.082, 0.659], [11.612, 7.614, 3.636], [1.7, 6.594, 3.96], [9.512, 8.699, 1.596], [6.115, 0.932, 8.939], [1.733, 12.572, 4.659], [3.827, 6.27, 11.382], [3.668, 12.606, 6.992], [11.065, 2.472, 0.492], [11.607, 11.25, 11.115], [3.743, 8.595, 6.599], [2.119, 5.351, 9.992], [12.055, 4.689, 3.902], [2.434, 5.336, 7.616], [11.484, 10.535, 2.601], [3.373, 9.465, 3.193], [3.11, 12.378, 10.807], [5.24, 11.904, 5.361], [12.531, 5.599, 10.625], [9.715, 12.101, 2.733], [8.506, 11.071, 9.198], [12.264, 9.351, 9.799], [11.669, 11.48, 6.878], [6.076, 9.669, 10.662], [8.74, 11.451, 5.615], [5.625, 9.721, 0.295], [9.672, 1.568, 11.421], [7.297, 7.653, 4.649], [2.205, 1.528, 9.662], [4.383, 6.382, 6.859], [12.293, 11.612, 4.586], [5.276, 2.61, 3.001], [3.681, 11.704, 3.698], [11.305, 0.857, 3.674], [8.222, 1.738, 7.79], [5.489, 7.013, 8.717], [9.653, 12.476, 7.643], [2.991, 3.318, 6.511], [2.941, 11.265, 8.797], [12.444, 0.91, 1.595], [10.12, 1.849, 9.128], [5.125, 7.855, 3.562], [3.785, 5.911, 3.26], [12.244, 2.23, 8.208], [9.645, 7.997, 11.998], [2.134, 0.928, 1.209], [2.797, 8.992, 8.718], [5.667, 10.092, 6.745], [8.416, 6.117, 6.106], [8.128, 6.379, 9.28], [5.773, 5.036, 10.808], [6.07, 7.644, 1.381], [9.529, 3.145, 2.422], [11.303, 9.284, 7.621], [4.226, 0.71, 2.199], [12.511, 8.188, 5.873], [0.46, 5.971, 6.445], [9.357, 11.904, 11.212], [2.004, 8.676, 4.998], [0.118, 3.931, 12.258], [8.078, 7.14, 2.485], [7.281, 0.09, 4.468], [3.285, 9.637, 0.829], [10.57, 2.95, 4.547], [7.524, 2.243, 3.621], [5.222, 0.782, 11.182], [9.062, 8.487, 7.823], [11.868, 7.68, 11.354], [4.028, 1.896, 8.139]]}}, "structure_relaxed_by_dft": {"cubic_cell_side_angstrom": 12.677, "positions_angstrom": {"H": [[9.149, 5.567, 10.021], [2.563, 8.436, 0.236], [1.768, 2.585, 6.127], [8.897, 10.052, 1.532], [0.941, 9.962, 10.055], [10.362, 5.71, 0.873], [8.29, 2.445, 11.598], [0.138, 3.575, 8.689], [0.582, 4.734, 0.746], [6.982, 3.767, 0.766], [12.064, 5.197, 7.029], [6.492, 8.057, 8.128], [8.981, 6.632, 12.094], [12.025, 12.549, 10.696], [11.657, 5.353, 9.477], [9.764, 6.025, 5.469], [12.039, 2.264, 6.809], [0.008, 8.045, 0.0], [0.955, 6.868, 2.603], [7.069, 0.888, 1.008], [12.607, 4.067, 2.686], [6.886, 5.102, 11.822], [8.341, 11.298, 12.409], [6.869, 10.982, 1.898], [5.69, 3.736, 7.404], [2.243, 1.87, 0.061], [9.231, 12.664, 1.244], [1.671, 1.303, 4.143]], "N": [[6.596, 5.845, 9.433], [8.748, 6.802, 7.679], [0.806, 1.081, 8.679], [8.152, 11.544, 3.408], [11.037, 6.058, 3.367], [6.31, 11.066, 1.038], [10.887, 8.844, 2.708], [0.701, 5.404, 4.767], [7.668, 4.618, 6.052], [2.049, 12.557, 6.339]], "Si": [[6.157, 11.149, 8.748], [2.196, 3.274, 11.111], [12.421, 11.37, 0.699], [5.494, 3.721, 0.927], [8.378, 3.035, 5.693], [4.382, 3.907, 4.612], [4.617, 2.975, 11.523], [9.75, 5.532, 2.224], [2.063, 11.495, 0.108], [4.188, 8.233, 10.156], [1.033, 12.269, 7.747], [4.517, 5.875, 0.976], [8.278, 8.784, 10.219], [5.916, 4.6, 6.208], [7.94, 9.512, 5.979], [5.902, 0.03, 0.637], [11.448, 7.66, 3.801], [1.73, 6.515, 3.851], [9.479, 8.693, 1.585], [6.101, 0.865, 8.897], [1.755, 12.565, 4.643], [3.864, 6.287, 11.361], [3.656, 12.523, 7.043], [11.023, 2.461, 0.485], [11.344, 11.35, 11.292], [3.867, 8.59, 6.541], [2.152, 5.332, 9.985], [12.05, 4.693, 3.917], [2.529, 5.32, 7.612], [11.394, 10.564, 2.687], [3.41, 9.482, 3.197], [3.069, 12.24, 10.746], [5.304, 12.003, 5.391], [12.568, 5.658, 10.616], [9.582, 12.099, 2.581], [8.446, 11.089, 9.254], [12.19, 9.545, 10.009], [11.64, 11.466, 6.858], [5.995, 9.622, 10.632], [9.087, 11.338, 5.059], [5.604, 9.687, 0.288], [9.535, 1.624, 11.452], [7.311, 7.69, 4.657], [2.198, 1.457, 9.682], [4.481, 6.376, 6.835], [12.278, 11.649, 4.594], [5.284, 2.56, 2.958], [3.743, 11.706, 3.721], [11.16, 0.811, 3.701], [8.256, 1.627, 7.721], [5.536, 7.054, 8.707], [9.771, 12.488, 7.903], [3.031, 3.265, 6.524], [2.833, 11.049, 8.741], [12.398, 0.908, 1.658], [10.137, 1.793, 9.183], [5.153, 7.855, 3.566], [3.866, 5.857, 3.301], [12.265, 2.255, 8.287], [9.652, 7.965, 12.012], [2.1, 0.899, 1.2], [2.553, 8.735, 8.517], [5.764, 10.086, 6.629], [8.425, 6.155, 6.092], [8.207, 6.433, 9.277], [5.809, 5.019, 10.8], [6.064, 7.618, 1.371], [9.518, 3.181, 2.41], [11.425, 9.299, 7.74], [4.205, 0.676, 2.16], [12.645, 8.182, 5.994], [0.551, 5.928, 6.442], [9.107, 11.975, 11.335], [2.079, 8.589, 4.95], [0.087, 3.949, 12.247], [8.065, 7.133, 2.488], [7.395, 0.079, 4.468], [3.257, 9.61, 0.842], [10.578, 2.952, 4.551], [7.548, 2.261, 3.605], [5.191, 0.691, 11.15], [9.129, 8.539, 7.778], [11.913, 7.731, 11.434], [4.018, 1.826, 8.16]]}}, "run_times": ["melt and quenches on learned NEPs in LAMMPS, and an anneal on PET-MAD-S 1.6, 6 runs (117 to 122 atoms): 4,908 to 8,279 s each on 4 vCPUs (AMD EPYC).", "r²SCAN+rVV10 relaxation in VASP, 6 runs (117 to 122 atoms): 880 to 2,607 s each on 16 vCPUs (AMD EPYC, Intel Xeon).", "r²SCAN response to a field in VASP, 4 runs (117 to 122 atoms): 1,360 to 2,689 s each on 16 vCPUs (AMD EPYC, Intel Xeon).", "r²SCAN+rVV10 force constants in VASP, 4 runs (117 to 122 atoms): 666 to 1,088 s each on 16 vCPUs (AMD EPYC, Intel Xeon).", "r²SCAN+rVV10 elastic constants in VASP, 6 runs (117 to 122 atoms): 1,036 to 2,330 s each on 16 vCPUs (AMD EPYC).", "HSE06 levels in VASP, 4 runs (117 to 122 atoms): 104 to 165 s each on 16 vCPUs (AMD EPYC).", "r²SCAN optical spectrum in VASP, 4 runs (117 to 122 atoms): 689 to 1,137 s each on 16 vCPUs (AMD EPYC)."]}